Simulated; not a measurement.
{"formula": "ErCr4Al8", "space_group": "I4/mmm", "property": "orbital make-up of the electronic states", "method": {"name": "r²SCAN, with Löwdin's projections of the states", "program": "our DFT code", "known_error": "In our tests on 61 crystals, our DFT code and VASP agreed within 0.05 eV on a centre and 1 point on a share nine times in ten, but another choice of orbitals often changes a share by 10 to 60% of itself, and typically moves a centre by 0.1 eV, or by 0.3 for an early metal's d and 0.7 for a metal's p."}, "notes": ["Our DFT code projects the states on free atoms' orbitals, made orthogonal by Löwdin's method, and our own script averages over energy, so counts and shares are approximate.", "A shell's centre is the mean energy of the middle 80% of its filled states, over all its element's atoms, and its marks are the means around their 10% and 90% points. Its count includes its share of the bonds, so a formally empty shell has one too.", "Energies are from the Fermi level, and states are counted down to −17 eV. A shell may have gaps between its marks, so its centre is a mean and needn't be a level. Weight in a distant band can pull a mark far out, and the centre too.", "Densities of states are of both spins, and are converged to about 5%, except beside narrow peaks and in dips. Those at the Fermi level are averaged over about 0.1 eV, so beside a steep edge they take in its tail.", "The rest of the states lies in shells that aren't named, such as most elements' outer s, or in no orbital, as between the atoms. Most metals' empty p shells aren't projected on, so their neighbours' counts and shares take in part of that weight.", "The d shell of Er is wide enough to take in part of the neighbours' states, so its weight in the filled states and at the Fermi level can be too high.", "The remaining notes are on the crystal's structure and ground state.", "Er is calculated as trivalent, with its 4f electrons held in the core, so their moment and levels are left out. Its PAW file is pslibrary's, regenerated with an added f projector that was set by agreement with VASP.", "r²SCAN can give a metal moments that are too large, or that the real one lacks, and can choose the wrong order."], "structure": {"cell": {"a": 8.986, "c": 5.182}, "sites": [["Er", "2a", 0, 0, 0], ["Cr", "8f", 0.25, 0.25, 0.25], ["Al", "8i", 0.3481, 0, 0], ["Al", "8j", 0.2752, 0.5, 0]], "relaxed_in": "r²SCAN", "starting_structure": "a calculated one from the Materials Project"}, "values": {"filled_shells": {"Er 5d": {"electrons_per_atom": 2.2, "centre_eV": -2.49, "lower_mark_eV": -6.0, "upper_mark_eV": -0.6}, "Cr 3d": {"electrons_per_atom": 5.1, "centre_eV": -2.46, "lower_mark_eV": -4.3, "upper_mark_eV": -1.1}, "Al 3p": {"electrons_per_atom": 2.2, "centre_eV": -3.68, "lower_mark_eV": -7.6, "upper_mark_eV": -1.0}}, "states_at_the_fermi_level_per_eV_per_atom": 0.29, "mean_states_per_eV_per_atom_in_ranges_from_the_fermi_level": {"−1.5 to 0 eV": 0.4, "−0.3 to 0 eV": 0.24, "0 to 0.3 eV": 0.27, "0 to 1.5 eV": 0.66}, "shares_at_the_fermi_level_percent": {"Cr 3d": 45, "Al 3p": 31, "Er 5d": 11, "the rest": 13}, "states_at_the_fermi_level_per_eV_per_atom_of_its_element": {"Er 5d": 0.42, "Cr 3d": 0.42, "Al 3p": 0.14}}, "ground_state": {"method": "r²SCAN", "program": "our DFT code", "energy_above_hull_meV_per_atom": 0, "magnetic_order_without_4f_moments": "antiferromagnetic"}, "notes_on_the_results": {"notes": ["Within 1.5 eV of the Fermi level the density of states, per eV and atom and averaged over about 0.1 eV, is highest (1.02) at the upper end of that range. Within 1.5 eV of the Fermi level it is lowest (0.22) at −0.20 eV."]}, "run_times": {"this_property": ["Our DFT code, r²SCAN single point with density of states (26 atoms, 112 k-points, 832-point k-mesh for the density of states, spin-polarised): 57 s on 16 vCPUs (AMD EPYC)."]}}